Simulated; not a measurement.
{"material": "amorphous HfSiO₄ on 4H-SiC", "family": "amorphous insulators on GaN and silicon carbide", "design": {"channel": "4H-SiC", "host": "Hf", "guest": "Si", "share": 0.5, "nitrogen": 0}, "what": "one periodic stack of amorphous HfSiO₄ and 4H-SiC(0001), with two interfaces", "formula": "Hf17C120H24O80Si137", "method": "Quenched from the melt with the learned potential PET-MAD, and partly relaxed in r²SCAN with the channel's inner planes held. The barriers use this stack's line-up, HSE06 edges for the channel, and dielectric-dependent PBE0 edges for the vibrating glass. The channel is two mirrored halves, whose backs are capped with hydrogen and face each other across a gap.", "check_against_measurements": {"summary": "Barriers for holes were compared with 18 photoemission values from three groups, mostly of simple oxides on GaN. A change of insulator within one group's values was 0.63 eV off, against 1.03 eV for predicting no change, but among the metal oxides alone it was hardly better than predicting no change. Barriers for electrons failed the same check (1.6 eV off, no better than no change), and oxynitrides, the interface's own dipole and the other properties are unchecked.", "properties": {"barrier for holes": {"bar": "missed, with an error in a change of 0.63 eV, where 0.5 was allowed and predicting no change gives 1.03", "least_change_taken_as_resolved": "0.65 eV"}}, "failed": {"barrier for electrons": "an error in a change of 1.63 eV, against a bar of 0.50 and 1.60 for predicting no change"}}, "known_limit": "Against 12 measured cases on GaN and SiC, ten of this method's conduction edges were within about 0.8 eV, as often high as low. MgO's was about 3 eV too low, and that of an oxide of Al and Ti 1.5 eV too high. So a change in the barrier for electrons between insulators was no better than predicting none.", "caveats": ["By our own rule, a cell is partly crystallised if its cations' strongest Bragg peak is over half a perfect crystal's. Glassy ones have 0.15 to 0.4 of it, and some lie between.", "The hybrid's gaps of these glasses can miss those of real films by about 2 eV either way. Silica's is 9.9 eV against a measured 8.9 (Afanas'ev and Stesmans, 2000), and MgO's barriers on GaN are 2.3 eV for holes and 0.1 for electrons, against a measured 1.2 and 2.8 (Supardan and colleagues, 2019)."], "against_photoemission": "This very pair wasn't compared. In the check's Al₂Hf₂O₇ on 4H-SiC, the insulator's conduction edge over the channel's valence edge is 0.24 eV below one group's measured value, and the barrier for holes is 1.01 eV above one group's measured value. In the check's HfO₂ on 4H-SiC, the insulator's conduction edge over the channel's valence edge is 0.23 eV above one group's measured value, and the barrier for holes is 0.57 eV above one group's measured value. In the check's SiO₂ on 4H-SiC, the insulator's conduction edge over the channel's valence edge is 0.13 eV above one group's measured value, and the barrier for holes is 0.88 eV above one group's measured value. This design may miss by another amount.", "quench_ps": 13.8, "partly_crystallised": false, "strongest_bragg_peak_of_the_cations": 0.203, "barriers_ev": {"electrons": 1.984, "holes": 2.44}, "r2scan_gap_at_one_k_point_ev": 2.74, "largest_force_left_ev_angstrom": 0.105, "structure_from_learned_potential": {"lattice_angstrom": [[9.228, 5.328, 0.0], [-9.228, 5.328, 0.0], [0.0, 0.0, 45.613]], "sites_fractional": [["Si", 0.9974, 0.502, 0.6015], ["Si", 0.1687, 0.8425, 0.6016], ["Si", 0.9966, 0.0017, 0.6034], ["Si", 0.1677, 0.3462, 0.6016], ["Si", 0.3362, 0.6738, 0.599], ["Si", 0.3335, 0.172, 0.5993], ["Si", 0.4966, 0.4993, 0.5989], ["Si", 0.6604, 0.8385, 0.6021], ["Si", 0.497, 0.0071, 0.5996], ["Si", 0.6656, 0.3396, 0.5997], ["Si", 0.8321, 0.6716, 0.6011], ["Si", 0.8277, 0.1695, 0.6029], ["C", 0.1651, 0.6707, 0.5884], ["C", 0.331, 0.0039, 0.5855], ["C", 0.1639, 0.1732, 0.5891], ["C", 0.3333, 0.5053, 0.5858], ["C", 0.4999, 0.841, 0.5861], ["C", 0.4987, 0.3358, 0.5853], ["C", 0.6644, 0.6715, 0.588], ["C", 0.8305, 0.0031, 0.589], ["C", 0.6656, 0.171, 0.5871], ["C", 0.835, 0.5062, 0.5869], ["C", 0.0002, 0.8378, 0.5878], ["C", 0.9963, 0.3353, 0.588], ["Si", 0.1658, 0.6674, 0.546], ["Si", 0.3327, 0.0003, 0.545], ["Si", 0.1656, 0.1677, 0.5465], ["Si", 0.3331, 0.5004, 0.5451], ["Si", 0.5005, 0.8349, 0.5452], ["Si", 0.4998, 0.3333, 0.5448], ["Si", 0.6665, 0.6679, 0.546], ["Si", 0.8327, 0.0005, 0.5466], ["Si", 0.6668, 0.1672, 0.5457], ["Si", 0.8342, 0.5013, 0.5456], ["Si", 0.0003, 0.8342, 0.5461], ["Si", 0.9989, 0.3331, 0.5461], ["C", 0.1667, 0.5, 0.5319], ["C", 0.3333, 0.8333, 0.5319], ["C", 0.1667, 1.0, 0.5319], ["C", 0.3333, 0.3333, 0.5319], ["C", 0.5, 0.6667, 0.5319], ["C", 0.5, 0.1667, 0.5319], ["C", 0.6667, 0.5, 0.5319], ["C", 0.8333, 0.8333, 0.5319], ["C", 0.6667, 1.0, 0.5319], ["C", 0.8333, 0.3333, 0.5319], ["C", 0.0, 0.6667, 0.5319], ["C", 0.0, 0.1667, 0.5319], ["Si", 0.1667, 0.5, 0.4904], ["Si", 0.3333, 0.8333, 0.4904], ["Si", 0.1667, 1.0, 0.4904], ["Si", 0.3333, 0.3333, 0.4904], ["Si", 0.5, 0.6667, 0.4904], ["Si", 0.5, 0.1667, 0.4904], ["Si", 0.6667, 0.5, 0.4904], ["Si", 0.8333, 0.8333, 0.4904], ["Si", 0.6667, 1.0, 0.4904], ["Si", 0.8333, 0.3333, 0.4904], ["Si", 0.0, 0.6667, 0.4904], ["Si", 0.0, 0.1667, 0.4904], ["C", 0.1667, 0.6667, 0.4766], ["C", 0.3333, 0.0, 0.4766], ["C", 0.1667, 0.1667, 0.4766], ["C", 0.3333, 0.5, 0.4766], ["C", 0.5, 0.8333, 0.4766], ["C", 0.5, 0.3333, 0.4766], ["C", 0.6667, 0.6667, 0.4766], ["C", 0.8333, 0.0, 0.4766], ["C", 0.6667, 0.1667, 0.4766], ["C", 0.8333, 0.5, 0.4766], ["C", 0.0, 0.8333, 0.4766], ["C", 0.0, 0.3333, 0.4766], ["Si", 0.1667, 0.6667, 0.4352], ["Si", 0.3333, 0.0, 0.4352], ["Si", 0.1667, 0.1667, 0.4352], ["Si", 0.3333, 0.5, 0.4352], ["Si", 0.5, 0.8333, 0.4352], ["Si", 0.5, 0.3333, 0.4352], ["Si", 0.6667, 0.6667, 0.4352], ["Si", 0.8333, 0.0, 0.4352], ["Si", 0.6667, 0.1667, 0.4352], ["Si", 0.8333, 0.5, 0.4352], ["Si", 0.0, 0.8333, 0.4352], ["Si", 0.0, 0.3333, 0.4352], ["C", 1.0, 0.5, 0.4215], ["C", 0.1667, 0.8333, 0.4215], ["C", 0.0, 0.0, 0.4215], ["C", 0.1667, 0.3333, 0.4215], ["C", 0.3333, 0.6667, 0.4215], ["C", 0.3333, 0.1667, 0.4215], ["C", 0.5, 0.5, 0.4215], ["C", 0.6667, 0.8333, 0.4215], ["C", 0.5, 1.0, 0.4215], ["C", 0.6667, 0.3333, 0.4215], ["C", 0.8333, 0.6667, 0.4215], ["C", 0.8333, 0.1667, 0.4215], ["Si", 1.0, 0.5, 0.38], ["Si", 0.1667, 0.8333, 0.38], ["Si", 0.0, 0.0, 0.38], ["Si", 0.1667, 0.3333, 0.38], ["Si", 0.3333, 0.6667, 0.38], ["Si", 0.3333, 0.1667, 0.38], ["Si", 0.5, 0.5, 0.38], ["Si", 0.6667, 0.8333, 0.38], ["Si", 0.5, 1.0, 0.38], ["Si", 0.6667, 0.3333, 0.38], ["Si", 0.8333, 0.6667, 0.38], ["Si", 0.8333, 0.1667, 0.38], ["C", 0.1667, 0.6667, 0.3662], ["C", 0.3333, 0.0, 0.3662], ["C", 0.1667, 0.1667, 0.3662], ["C", 0.3333, 0.5, 0.3662], ["C", 0.5, 0.8333, 0.3662], ["C", 0.5, 0.3333, 0.3662], ["C", 0.6667, 0.6667, 0.3662], ["C", 0.8333, 0.0, 0.3662], ["C", 0.6667, 0.1667, 0.3662], ["C", 0.8333, 0.5, 0.3662], ["C", 0.0, 0.8333, 0.3662], ["C", 0.0, 0.3333, 0.3662], ["H", 0.1667, 0.6667, 0.3427], ["H", 0.3333, 0.0, 0.3427], ["H", 0.1667, 0.1667, 0.3427], ["H", 0.3333, 0.5, 0.3427], ["H", 0.5, 0.8333, 0.3427], ["H", 0.5, 0.3333, 0.3427], ["H", 0.6667, 0.6667, 0.3427], ["H", 0.8333, 0.0, 0.3427], ["H", 0.6667, 0.1667, 0.3427], ["H", 0.8333, 0.5, 0.3427], ["H", 0.0, 0.8333, 0.3427], ["H", 0.0, 0.3333, 0.3427], ["Si", 0.0018, 0.4956, 0.9992], ["Si", 0.1627, 0.8295, 0.999], ["Si", 0.9969, 0.0005, 0.0014], ["Si", 0.1669, 0.3295, 0.9996], ["Si", 0.3327, 0.6641, 0.9992], ["Si", 0.3295, 0.1612, 0.0008], ["Si", 0.5007, 0.4978, 0.0001], ["Si", 0.6681, 0.8345, 0.0006], ["Si", 0.4975, 0.0009, 0.9988], ["Si", 0.6633, 0.3298, 0.0003], ["Si", 0.8307, 0.6626, 0.0003], ["Si", 0.8323, 0.1648, 0.0013], ["C", 0.1659, 0.6646, 0.0132], ["C", 0.33, 0.9955, 0.0136], ["C", 0.1653, 0.1645, 0.0142], ["C", 0.3336, 0.4975, 0.0131], ["C", 0.499, 0.833, 0.0123], ["C", 0.4978, 0.3301, 0.014], ["C", 0.6656, 0.6657, 0.0138], ["C", 0.8316, 0.9992, 0.0155], ["C", 0.6654, 0.1658, 0.0134], ["C", 0.8332, 0.4964, 0.0131], ["C", 0.9968, 0.8314, 0.0129], ["C", 0.0008, 0.3304, 0.0137], ["Si", 0.1666, 0.6665, 0.0548], ["Si", 0.3327, 0.9988, 0.0551], ["Si", 0.1664, 0.1666, 0.0555], ["Si", 0.3334, 0.4996, 0.0549], ["Si", 0.4996, 0.8334, 0.0546], ["Si", 0.4996, 0.3328, 0.0554], ["Si", 0.6664, 0.6666, 0.0553], ["Si", 0.8331, 0.9999, 0.056], ["Si", 0.6663, 0.1667, 0.0552], ["Si", 0.8335, 0.4992, 0.055], ["Si", 0.9994, 0.8329, 0.055], ["Si", 0.0004, 0.333, 0.0552], ["C", 0.1667, 0.5, 0.0689], ["C", 0.3333, 0.8333, 0.0689], ["C", 0.1667, 1.0, 0.0689], ["C", 0.3333, 0.3333, 0.0689], ["C", 0.5, 0.6667, 0.0689], ["C", 0.5, 0.1667, 0.0689], ["C", 0.6667, 0.5, 0.0689], ["C", 0.8333, 0.8333, 0.0689], ["C", 0.6667, 1.0, 0.0689], ["C", 0.8333, 0.3333, 0.0689], ["C", 0.0, 0.6667, 0.0689], ["C", 0.0, 0.1667, 0.0689], ["Si", 0.1667, 0.5, 0.1104], ["Si", 0.3333, 0.8333, 0.1104], ["Si", 0.1667, 1.0, 0.1104], ["Si", 0.3333, 0.3333, 0.1104], ["Si", 0.5, 0.6667, 0.1104], ["Si", 0.5, 0.1667, 0.1104], ["Si", 0.6667, 0.5, 0.1104], ["Si", 0.8333, 0.8333, 0.1104], ["Si", 0.6667, 1.0, 0.1104], ["Si", 0.8333, 0.3333, 0.1104], ["Si", 0.0, 0.6667, 0.1104], ["Si", 0.0, 0.1667, 0.1104], ["C", 0.1667, 0.6667, 0.1242], ["C", 0.3333, 0.0, 0.1242], ["C", 0.1667, 0.1667, 0.1242], ["C", 0.3333, 0.5, 0.1242], ["C", 0.5, 0.8333, 0.1242], ["C", 0.5, 0.3333, 0.1242], ["C", 0.6667, 0.6667, 0.1242], ["C", 0.8333, 0.0, 0.1242], ["C", 0.6667, 0.1667, 0.1242], ["C", 0.8333, 0.5, 0.1242], ["C", 0.0, 0.8333, 0.1242], ["C", 0.0, 0.3333, 0.1242], ["Si", 0.1667, 0.6667, 0.1656], ["Si", 0.3333, 0.0, 0.1656], ["Si", 0.1667, 0.1667, 0.1656], ["Si", 0.3333, 0.5, 0.1656], ["Si", 0.5, 0.8333, 0.1656], ["Si", 0.5, 0.3333, 0.1656], ["Si", 0.6667, 0.6667, 0.1656], ["Si", 0.8333, 0.0, 0.1656], ["Si", 0.6667, 0.1667, 0.1656], ["Si", 0.8333, 0.5, 0.1656], ["Si", 0.0, 0.8333, 0.1656], ["Si", 0.0, 0.3333, 0.1656], ["C", 1.0, 0.5, 0.1793], ["C", 0.1667, 0.8333, 0.1793], ["C", 0.0, 0.0, 0.1793], ["C", 0.1667, 0.3333, 0.1793], ["C", 0.3333, 0.6667, 0.1793], ["C", 0.3333, 0.1667, 0.1793], ["C", 0.5, 0.5, 0.1793], ["C", 0.6667, 0.8333, 0.1793], ["C", 0.5, 1.0, 0.1793], ["C", 0.6667, 0.3333, 0.1793], ["C", 0.8333, 0.6667, 0.1793], ["C", 0.8333, 0.1667, 0.1793], ["Si", 1.0, 0.5, 0.2208], ["Si", 0.1667, 0.8333, 0.2208], ["Si", 0.0, 0.0, 0.2208], ["Si", 0.1667, 0.3333, 0.2208], ["Si", 0.3333, 0.6667, 0.2208], ["Si", 0.3333, 0.1667, 0.2208], ["Si", 0.5, 0.5, 0.2208], ["Si", 0.6667, 0.8333, 0.2208], ["Si", 0.5, 1.0, 0.2208], ["Si", 0.6667, 0.3333, 0.2208], ["Si", 0.8333, 0.6667, 0.2208], ["Si", 0.8333, 0.1667, 0.2208], ["C", 0.1667, 0.6667, 0.2346], ["C", 0.3333, 0.0, 0.2346], ["C", 0.1667, 0.1667, 0.2346], ["C", 0.3333, 0.5, 0.2346], ["C", 0.5, 0.8333, 0.2346], ["C", 0.5, 0.3333, 0.2346], ["C", 0.6667, 0.6667, 0.2346], ["C", 0.8333, 0.0, 0.2346], ["C", 0.6667, 0.1667, 0.2346], ["C", 0.8333, 0.5, 0.2346], ["C", 0.0, 0.8333, 0.2346], ["C", 0.0, 0.3333, 0.2346], ["H", 0.1667, 0.6667, 0.2581], ["H", 0.3333, 0.0, 0.2581], ["H", 0.1667, 0.1667, 0.2581], ["H", 0.3333, 0.5, 0.2581], ["H", 0.5, 0.8333, 0.2581], ["H", 0.5, 0.3333, 0.2581], ["H", 0.6667, 0.6667, 0.2581], ["H", 0.8333, 0.0, 0.2581], ["H", 0.6667, 0.1667, 0.2581], ["H", 0.8333, 0.5, 0.2581], ["H", 0.0, 0.8333, 0.2581], ["H", 0.0, 0.3333, 0.2581], ["O", 0.7542, 0.0731, 0.6953], ["O", 0.2581, 0.0598, 0.7425], ["Si", 0.1017, 0.4478, 0.6599], ["O", 0.6603, 0.5627, 0.8356], ["Si", 0.8321, 0.0066, 0.9517], ["O", 0.7358, 0.2224, 0.77], ["O", 0.1516, 0.64, 0.9118], ["Hf", 0.1611, 0.0772, 0.829], ["O", 0.6719, 0.3566, 0.6343], ["O", 0.4873, 0.8039, 0.8933], ["Si", 0.2594, 0.4063, 0.8711], ["O", 0.1851, 0.5808, 0.6821], ["O", 0.388, 0.9132, 0.8534], ["O", 0.8128, 0.1686, 0.6386], ["Si", 0.5505, 0.7263, 0.8715], ["O", 0.499, 0.0089, 0.7463], ["O", 0.743, 0.8036, 0.7999], ["O", 0.2085, 0.8168, 0.712], ["O", 0.3354, 0.9401, 0.9099], ["Hf", 0.0587, 0.0556, 0.7489], ["Hf", 0.6109, 0.595, 0.7942], ["O", 0.397, 0.2368, 0.9135], ["O", 0.2986, 0.8244, 0.7967], ["O", 0.6951, 0.7277, 0.884], ["Si", 0.7402, 0.7803, 0.7324], ["O", 0.5863, 0.0893, 0.8972], ["Hf", 0.4234, 0.81, 0.7668], ["O", 0.1482, 0.8903, 0.8341], ["O", 0.5411, 0.2805, 0.735], ["Si", 0.8307, 0.2099, 0.6737], ["O", 0.1452, 0.822, 0.9636], ["O", 0.3511, 0.685, 0.6344], ["O", 0.9348, 0.4032, 0.8192], ["O", 0.9229, 0.1431, 0.7513], ["Si", 0.2843, 0.7234, 0.7023], ["O", 0.2227, 0.3742, 0.9072], ["Hf", 0.2196, 0.1974, 0.9318], ["O", 0.1187, 0.4108, 0.8592], ["O", 0.4878, 0.6351, 0.6769], ["Si", 0.7018, 0.9187, 0.8139], ["O", 0.4803, 0.4743, 0.634], ["O", 0.9835, 0.0162, 0.9654], ["O", 0.6954, 0.8578, 0.9648], ["Si", 0.2519, 0.8214, 0.8304], ["O", 0.2811, 0.2758, 0.8555], ["Hf", 0.7549, 0.54, 0.875], ["O", 0.3414, 0.1614, 0.6349], ["Si", 0.4531, 0.9337, 0.8863], ["O", 0.6052, 0.3371, 0.866], ["Si", 0.0306, 0.4931, 0.8471], ["O", 0.9431, 0.6678, 0.6857], ["Hf", 0.4855, 0.418, 0.7256], ["O", 0.3862, 0.1493, 0.8108], ["O", 0.1037, 0.0014, 0.9138], ["O", 0.4284, 0.8325, 0.6822], ["Si", 0.2347, 0.9796, 0.7109], ["O", 0.8965, 0.8605, 0.7487], ["O", 0.8448, 0.0125, 0.9172], ["Hf", 0.7116, 0.0667, 0.7372], ["O", 0.5241, 0.4971, 0.9639], ["O", 0.8287, 0.1471, 0.9652], ["Si", 0.4765, 0.4827, 0.6686], ["O", 0.6334, 0.839, 0.6381], ["O", 0.432, 0.6278, 0.7806], ["O", 0.9928, 0.0143, 0.8553], ["O", 0.3277, 0.3714, 0.7541], ["O", 0.5953, 0.9395, 0.7922], ["Hf", 0.5246, 0.1882, 0.7723], ["Hf", 0.9335, 0.8361, 0.6722], ["O", 0.9168, 0.5031, 0.8688], ["O", 0.3956, 0.4359, 0.8099], ["O", 0.0849, 0.9802, 0.7015], ["O", 0.984, 0.9817, 0.6385], ["O", 0.3212, 0.1548, 0.9651], ["O", 0.6779, 0.4862, 0.9161], ["O", 0.8316, 0.6716, 0.637], ["Hf", 0.124, 0.8055, 0.9207], ["O", 0.3267, 0.6481, 0.9635], ["Hf", 0.5022, 0.1453, 0.9298], ["O", 0.1934, 0.8752, 0.638], ["Hf", 0.7915, 0.4906, 0.6668], ["O", 0.3257, 0.6783, 0.7324], ["O", 0.7772, 0.3186, 0.6852], ["Hf", 0.1753, 0.5096, 0.9376], ["O", 0.651, 0.3392, 0.9629], ["O", 0.0144, 0.4833, 0.9637], ["O", 0.1386, 0.3943, 0.787], ["O", 0.0052, 0.3039, 0.6791], ["Hf", 0.9208, 0.2551, 0.792], ["Hf", 0.9068, 0.906, 0.8902], ["O", 0.1801, 0.3917, 0.6366], ["O", 0.4787, 0.0109, 0.6357], ["Si", 0.4841, 0.7601, 0.6579], ["Si", 0.3438, 0.024, 0.6498], ["O", 0.5007, 0.0245, 0.9637], ["O", 0.3561, 0.3649, 0.6902], ["O", 0.6454, 0.612, 0.7457], ["O", 0.6434, 0.8557, 0.7408], ["O", 0.7709, 0.7988, 0.6977], ["O", 0.6197, 0.4921, 0.6852], ["O", 0.3523, 0.055, 0.6844], ["O", 0.6066, 0.8328, 0.8432], ["O", 0.8106, 0.6367, 0.9643], ["Si", 0.3052, 0.4517, 0.7823], ["Si", 0.6673, 0.498, 0.95], ["O", 0.837, 0.0828, 0.8175], ["O", 0.9972, 0.4918, 0.6387], ["O", 0.4149, 0.5586, 0.8678], ["O", 0.1734, 0.3271, 0.9632], ["O", 0.9397, 0.7371, 0.8968], ["Hf", 0.4925, 0.3375, 0.8333], ["O", 0.6027, 0.3917, 0.7913], ["O", 0.1647, 0.6541, 0.8404], ["O", 0.0946, 0.0923, 0.7906]]}, "structure_after_r2scan": {"lattice_angstrom": [[9.228, 5.328, 0.0], [-9.228, 5.328, 0.0], [0.0, 0.0, 45.613]], "sites_fractional": [["Si", 0.999, 0.5, 0.6014], ["Si", 0.169, 0.8404, 0.6013], ["Si", 0.9968, 0.9992, 0.6034], ["Si", 0.1687, 0.3436, 0.6013], ["Si", 0.3373, 0.6714, 0.5992], ["Si", 0.3342, 0.1703, 0.5994], ["Si", 0.4975, 0.497, 0.5992], ["Si", 0.6613, 0.836, 0.6018], ["Si", 0.4978, 0.0047, 0.5994], ["Si", 0.6664, 0.3374, 0.5997], ["Si", 0.8328, 0.6692, 0.601], ["Si", 0.8287, 0.1672, 0.6026], ["C", 0.1663, 0.6692, 0.5886], ["C", 0.3317, 0.0024, 0.5854], ["C", 0.1646, 0.171, 0.5892], ["C", 0.3345, 0.5034, 0.586], ["C", 0.5003, 0.8389, 0.5861], ["C", 0.4995, 0.3342, 0.5854], ["C", 0.6649, 0.6692, 0.5881], ["C", 0.8311, 0.0012, 0.5889], ["C", 0.6664, 0.1692, 0.5871], ["C", 0.836, 0.5042, 0.587], ["C", 0.0005, 0.8358, 0.5877], ["C", 0.9973, 0.3335, 0.5879], ["Si", 0.166, 0.6671, 0.5461], ["Si", 0.3328, 0.0001, 0.545], ["Si", 0.1657, 0.1673, 0.5465], ["Si", 0.3335, 0.5002, 0.5452], ["Si", 0.5005, 0.8346, 0.5453], ["Si", 0.4998, 0.333, 0.5449], ["Si", 0.6664, 0.6674, 0.546], ["Si", 0.8328, 0.0001, 0.5466], ["Si", 0.6668, 0.1668, 0.5457], ["Si", 0.8345, 0.5009, 0.5457], ["Si", 0.0004, 0.8338, 0.5461], ["Si", 0.999, 0.3328, 0.5461], ["C", 0.1667, 0.5, 0.5319], ["C", 0.3333, 0.8333, 0.5319], ["C", 0.1667, 1.0, 0.5319], ["C", 0.3333, 0.3333, 0.5319], ["C", 0.5, 0.6667, 0.5319], ["C", 0.5, 0.1667, 0.5319], ["C", 0.6667, 0.5, 0.5319], ["C", 0.8333, 0.8333, 0.5319], ["C", 0.6667, 1.0, 0.5319], ["C", 0.8333, 0.3333, 0.5319], ["C", 0.0, 0.6667, 0.5319], ["C", 0.0, 0.1667, 0.5319], ["Si", 0.1667, 0.5, 0.4904], ["Si", 0.3333, 0.8333, 0.4904], ["Si", 0.1667, 1.0, 0.4904], ["Si", 0.3333, 0.3333, 0.4904], ["Si", 0.5, 0.6667, 0.4904], ["Si", 0.5, 0.1667, 0.4904], ["Si", 0.6667, 0.5, 0.4904], ["Si", 0.8333, 0.8333, 0.4904], ["Si", 0.6667, 1.0, 0.4904], ["Si", 0.8333, 0.3333, 0.4904], ["Si", 0.0, 0.6667, 0.4904], ["Si", 0.0, 0.1667, 0.4904], ["C", 0.1667, 0.6667, 0.4766], ["C", 0.3333, 0.0, 0.4766], ["C", 0.1667, 0.1667, 0.4766], ["C", 0.3333, 0.5, 0.4766], ["C", 0.5, 0.8333, 0.4766], ["C", 0.5, 0.3333, 0.4766], ["C", 0.6667, 0.6667, 0.4766], ["C", 0.8333, 0.0, 0.4766], ["C", 0.6667, 0.1667, 0.4766], ["C", 0.8333, 0.5, 0.4766], ["C", 0.0, 0.8333, 0.4766], ["C", 0.0, 0.3333, 0.4766], ["Si", 0.1667, 0.6667, 0.4352], ["Si", 0.3333, 0.0, 0.4352], ["Si", 0.1667, 0.1667, 0.4352], ["Si", 0.3333, 0.5, 0.4352], ["Si", 0.5, 0.8333, 0.4352], ["Si", 0.5, 0.3333, 0.4352], ["Si", 0.6667, 0.6667, 0.4352], ["Si", 0.8333, 0.0, 0.4352], ["Si", 0.6667, 0.1667, 0.4352], ["Si", 0.8333, 0.5, 0.4352], ["Si", 0.0, 0.8333, 0.4352], ["Si", 0.0, 0.3333, 0.4352], ["C", 1.0, 0.5, 0.4215], ["C", 0.1667, 0.8333, 0.4215], ["C", 0.0, 0.0, 0.4215], ["C", 0.1667, 0.3333, 0.4215], ["C", 0.3333, 0.6667, 0.4215], ["C", 0.3333, 0.1667, 0.4215], ["C", 0.5, 0.5, 0.4215], ["C", 0.6667, 0.8333, 0.4215], ["C", 0.5, 1.0, 0.4215], ["C", 0.6667, 0.3333, 0.4215], ["C", 0.8333, 0.6667, 0.4215], ["C", 0.8333, 0.1667, 0.4215], ["Si", 1.0, 0.5, 0.38], ["Si", 0.1667, 0.8333, 0.38], ["Si", 0.0, 0.0, 0.38], ["Si", 0.1667, 0.3333, 0.38], ["Si", 0.3333, 0.6667, 0.38], ["Si", 0.3333, 0.1667, 0.38], ["Si", 0.5, 0.5, 0.38], ["Si", 0.6667, 0.8333, 0.38], ["Si", 0.5, 1.0, 0.38], ["Si", 0.6667, 0.3333, 0.38], ["Si", 0.8333, 0.6667, 0.38], ["Si", 0.8333, 0.1667, 0.38], ["C", 0.1667, 0.6667, 0.3662], ["C", 0.3333, 0.0, 0.3662], ["C", 0.1667, 0.1667, 0.3662], ["C", 0.3333, 0.5, 0.3662], ["C", 0.5, 0.8333, 0.3662], ["C", 0.5, 0.3333, 0.3662], ["C", 0.6667, 0.6667, 0.3662], ["C", 0.8333, 0.0, 0.3662], ["C", 0.6667, 0.1667, 0.3662], ["C", 0.8333, 0.5, 0.3662], ["C", 0.0, 0.8333, 0.3662], ["C", 0.0, 0.3333, 0.3662], ["H", 0.1667, 0.6667, 0.3427], ["H", 0.3333, 0.0, 0.3427], ["H", 0.1667, 0.1667, 0.3427], ["H", 0.3333, 0.5, 0.3427], ["H", 0.5, 0.8333, 0.3427], ["H", 0.5, 0.3333, 0.3427], ["H", 0.6667, 0.6667, 0.3427], ["H", 0.8333, 0.0, 0.3427], ["H", 0.6667, 0.1667, 0.3427], ["H", 0.8333, 0.5, 0.3427], ["H", 0.0, 0.8333, 0.3427], ["H", 0.0, 0.3333, 0.3427], ["Si", 0.0034, 0.4949, 0.9991], ["Si", 0.1648, 0.8286, 0.999], ["Si", 0.999, 0.9998, 0.0015], ["Si", 0.1683, 0.328, 0.9997], ["Si", 0.3341, 0.6629, 0.9992], ["Si", 0.3313, 0.1608, 0.0011], ["Si", 0.5026, 0.4969, 0.9999], ["Si", 0.6698, 0.8335, 0.0004], ["Si", 0.4991, 0.0005, 0.9986], ["Si", 0.6652, 0.329, 0.0008], ["Si", 0.8323, 0.662, 0.0003], ["Si", 0.8335, 0.1634, 0.0009], ["C", 0.1674, 0.6639, 0.0132], ["C", 0.3316, 0.9948, 0.0136], ["C", 0.1668, 0.1636, 0.0144], ["C", 0.3352, 0.4966, 0.013], ["C", 0.5005, 0.8324, 0.0121], ["C", 0.4994, 0.3296, 0.0142], ["C", 0.6669, 0.6652, 0.0137], ["C", 0.8331, 0.9984, 0.0154], ["C", 0.6671, 0.1648, 0.0134], ["C", 0.8351, 0.4961, 0.0132], ["C", 0.9986, 0.8307, 0.0128], ["C", 0.0015, 0.3293, 0.0135], ["Si", 0.1669, 0.6663, 0.0547], ["Si", 0.3329, 0.9985, 0.055], ["Si", 0.1665, 0.1664, 0.0555], ["Si", 0.3337, 0.4993, 0.0548], ["Si", 0.4997, 0.8333, 0.0545], ["Si", 0.4997, 0.3327, 0.0554], ["Si", 0.6665, 0.6666, 0.0551], ["Si", 0.8332, 0.9998, 0.0559], ["Si", 0.6666, 0.1664, 0.0551], ["Si", 0.834, 0.4991, 0.055], ["Si", 0.9995, 0.8327, 0.0549], ["Si", 0.0004, 0.3326, 0.055], ["C", 0.1667, 0.5, 0.0689], ["C", 0.3333, 0.8333, 0.0689], ["C", 0.1667, 1.0, 0.0689], ["C", 0.3333, 0.3333, 0.0689], ["C", 0.5, 0.6667, 0.0689], ["C", 0.5, 0.1667, 0.0689], ["C", 0.6667, 0.5, 0.0689], ["C", 0.8333, 0.8333, 0.0689], ["C", 0.6667, 1.0, 0.0689], ["C", 0.8333, 0.3333, 0.0689], ["C", 0.0, 0.6667, 0.0689], ["C", 0.0, 0.1667, 0.0689], ["Si", 0.1667, 0.5, 0.1104], ["Si", 0.3333, 0.8333, 0.1104], ["Si", 0.1667, 1.0, 0.1104], ["Si", 0.3333, 0.3333, 0.1104], ["Si", 0.5, 0.6667, 0.1104], ["Si", 0.5, 0.1667, 0.1104], ["Si", 0.6667, 0.5, 0.1104], ["Si", 0.8333, 0.8333, 0.1104], ["Si", 0.6667, 1.0, 0.1104], ["Si", 0.8333, 0.3333, 0.1104], ["Si", 0.0, 0.6667, 0.1104], ["Si", 0.0, 0.1667, 0.1104], ["C", 0.1667, 0.6667, 0.1242], ["C", 0.3333, 0.0, 0.1242], ["C", 0.1667, 0.1667, 0.1242], ["C", 0.3333, 0.5, 0.1242], ["C", 0.5, 0.8333, 0.1242], ["C", 0.5, 0.3333, 0.1242], ["C", 0.6667, 0.6667, 0.1242], ["C", 0.8333, 0.0, 0.1242], ["C", 0.6667, 0.1667, 0.1242], ["C", 0.8333, 0.5, 0.1242], ["C", 0.0, 0.8333, 0.1242], ["C", 0.0, 0.3333, 0.1242], ["Si", 0.1667, 0.6667, 0.1656], ["Si", 0.3333, 0.0, 0.1656], ["Si", 0.1667, 0.1667, 0.1656], ["Si", 0.3333, 0.5, 0.1656], ["Si", 0.5, 0.8333, 0.1656], ["Si", 0.5, 0.3333, 0.1656], ["Si", 0.6667, 0.6667, 0.1656], ["Si", 0.8333, 0.0, 0.1656], ["Si", 0.6667, 0.1667, 0.1656], ["Si", 0.8333, 0.5, 0.1656], ["Si", 0.0, 0.8333, 0.1656], ["Si", 0.0, 0.3333, 0.1656], ["C", 1.0, 0.5, 0.1793], ["C", 0.1667, 0.8333, 0.1793], ["C", 0.0, 0.0, 0.1793], ["C", 0.1667, 0.3333, 0.1793], ["C", 0.3333, 0.6667, 0.1793], ["C", 0.3333, 0.1667, 0.1793], ["C", 0.5, 0.5, 0.1793], ["C", 0.6667, 0.8333, 0.1793], ["C", 0.5, 1.0, 0.1793], ["C", 0.6667, 0.3333, 0.1793], ["C", 0.8333, 0.6667, 0.1793], ["C", 0.8333, 0.1667, 0.1793], ["Si", 1.0, 0.5, 0.2208], ["Si", 0.1667, 0.8333, 0.2208], ["Si", 0.0, 0.0, 0.2208], ["Si", 0.1667, 0.3333, 0.2208], ["Si", 0.3333, 0.6667, 0.2208], ["Si", 0.3333, 0.1667, 0.2208], ["Si", 0.5, 0.5, 0.2208], ["Si", 0.6667, 0.8333, 0.2208], ["Si", 0.5, 1.0, 0.2208], ["Si", 0.6667, 0.3333, 0.2208], ["Si", 0.8333, 0.6667, 0.2208], ["Si", 0.8333, 0.1667, 0.2208], ["C", 0.1667, 0.6667, 0.2346], ["C", 0.3333, 0.0, 0.2346], ["C", 0.1667, 0.1667, 0.2346], ["C", 0.3333, 0.5, 0.2346], ["C", 0.5, 0.8333, 0.2346], ["C", 0.5, 0.3333, 0.2346], ["C", 0.6667, 0.6667, 0.2346], ["C", 0.8333, 0.0, 0.2346], ["C", 0.6667, 0.1667, 0.2346], ["C", 0.8333, 0.5, 0.2346], ["C", 0.0, 0.8333, 0.2346], ["C", 0.0, 0.3333, 0.2346], ["H", 0.1667, 0.6667, 0.2581], ["H", 0.3333, 0.0, 0.2581], ["H", 0.1667, 0.1667, 0.2581], ["H", 0.3333, 0.5, 0.2581], ["H", 0.5, 0.8333, 0.2581], ["H", 0.5, 0.3333, 0.2581], ["H", 0.6667, 0.6667, 0.2581], ["H", 0.8333, 0.0, 0.2581], ["H", 0.6667, 0.1667, 0.2581], ["H", 0.8333, 0.5, 0.2581], ["H", 0.0, 0.8333, 0.2581], ["H", 0.0, 0.3333, 0.2581], ["O", 0.7636, 0.0679, 0.6952], ["O", 0.2663, 0.0526, 0.7419], ["Si", 0.1058, 0.4445, 0.6599], ["O", 0.6765, 0.554, 0.8371], ["Si", 0.8357, 0.0041, 0.9515], ["O", 0.7544, 0.2155, 0.7708], ["O", 0.1634, 0.6363, 0.9118], ["Hf", 0.1763, 0.0684, 0.8302], ["O", 0.6739, 0.3534, 0.6344], ["O", 0.4991, 0.7949, 0.8952], ["Si", 0.2733, 0.4002, 0.8718], ["O", 0.191, 0.5744, 0.6828], ["O", 0.4047, 0.9003, 0.854], ["O", 0.816, 0.1649, 0.6384], ["Si", 0.5647, 0.7192, 0.8736], ["O", 0.5168, 0.0026, 0.7482], ["O", 0.7534, 0.7936, 0.8013], ["O", 0.2141, 0.8092, 0.7122], ["O", 0.3468, 0.9354, 0.9094], ["Hf", 0.0675, 0.042, 0.7499], ["Hf", 0.6273, 0.5857, 0.795], ["O", 0.3994, 0.2253, 0.9134], ["O", 0.3101, 0.8156, 0.7973], ["O", 0.7055, 0.7154, 0.8865], ["Si", 0.7508, 0.7706, 0.7333], ["O", 0.5995, 0.0814, 0.8977], ["Hf", 0.4384, 0.8029, 0.7681], ["O", 0.1658, 0.8834, 0.8358], ["O", 0.5551, 0.2707, 0.7368], ["Si", 0.835, 0.2048, 0.6734], ["O", 0.1514, 0.8199, 0.9635], ["O", 0.3537, 0.6803, 0.6346], ["O", 0.9491, 0.3947, 0.8194], ["O", 0.9377, 0.1341, 0.7515], ["Si", 0.2921, 0.7175, 0.7028], ["O", 0.2333, 0.3689, 0.9076], ["Hf", 0.2242, 0.1915, 0.9323], ["O", 0.1323, 0.401, 0.859], ["O", 0.4918, 0.6284, 0.677], ["Si", 0.7159, 0.9109, 0.8157], ["O", 0.4828, 0.47, 0.6343], ["O", 0.9872, 0.0158, 0.9653], ["O", 0.6988, 0.856, 0.9646], ["Si", 0.2667, 0.8118, 0.8313], ["O", 0.2958, 0.2705, 0.8562], ["Hf", 0.7698, 0.5323, 0.8759], ["O", 0.3428, 0.1583, 0.635], ["Si", 0.4663, 0.925, 0.8872], ["O", 0.6201, 0.3277, 0.8677], ["Si", 0.0439, 0.4834, 0.8475], ["O", 0.9508, 0.6645, 0.6849], ["Hf", 0.4989, 0.4063, 0.7255], ["O", 0.4027, 0.1417, 0.8123], ["O", 0.1106, 0.9935, 0.9147], ["O", 0.4347, 0.8266, 0.6826], ["Si", 0.239, 0.9711, 0.7105], ["O", 0.907, 0.846, 0.7496], ["O", 0.8527, 0.0078, 0.917], ["Hf", 0.7269, 0.0614, 0.7373], ["O", 0.5273, 0.4943, 0.9637], ["O", 0.8301, 0.1441, 0.9648], ["Si", 0.4825, 0.4767, 0.669], ["O", 0.6355, 0.8343, 0.638], ["O", 0.4473, 0.6213, 0.7816], ["O", 0.0062, 0.0035, 0.8561], ["O", 0.3487, 0.3686, 0.755], ["O", 0.6037, 0.9285, 0.7953], ["Hf", 0.5453, 0.1825, 0.7743], ["Hf", 0.9371, 0.8306, 0.6717], ["O", 0.9299, 0.4917, 0.8696], ["O", 0.4155, 0.4293, 0.8105], ["O", 0.0889, 0.9709, 0.7015], ["O", 0.9837, 0.9778, 0.6385], ["O", 0.3233, 0.1544, 0.9656], ["O", 0.6846, 0.4762, 0.9167], ["O", 0.8335, 0.6671, 0.6369], ["Hf", 0.1365, 0.8019, 0.9207], ["O", 0.3287, 0.6457, 0.9635], ["Hf", 0.5159, 0.1459, 0.929], ["O", 0.1932, 0.8727, 0.6379], ["Hf", 0.7999, 0.4864, 0.6662], ["O", 0.3371, 0.676, 0.7331], ["O", 0.7799, 0.3119, 0.6851], ["Hf", 0.1789, 0.5038, 0.9382], ["O", 0.6556, 0.3377, 0.9636], ["O", 0.018, 0.4834, 0.9636], ["O", 0.1559, 0.3824, 0.7883], ["O", 0.0089, 0.3005, 0.6791], ["Hf", 0.9374, 0.2462, 0.7927], ["Hf", 0.9167, 0.8984, 0.891], ["O", 0.1813, 0.3877, 0.6364], ["O", 0.4791, 0.0067, 0.6355], ["Si", 0.4875, 0.7534, 0.6579], ["Si", 0.3449, 0.0203, 0.6494], ["O", 0.5039, 0.0242, 0.9634], ["O", 0.3652, 0.3561, 0.6907], ["O", 0.6555, 0.6017, 0.7461], ["O", 0.6595, 0.8513, 0.7426], ["O", 0.7774, 0.7911, 0.6985], ["O", 0.6279, 0.4879, 0.6851], ["O", 0.3561, 0.0477, 0.6841], ["O", 0.6322, 0.8323, 0.8464], ["O", 0.8127, 0.6355, 0.9643], ["Si", 0.3233, 0.4451, 0.7833], ["Si", 0.6709, 0.4947, 0.9502], ["O", 0.8537, 0.0745, 0.818], ["O", 0.9999, 0.4891, 0.639], ["O", 0.4286, 0.5527, 0.8683], ["O", 0.1758, 0.3241, 0.9633], ["O", 0.9526, 0.7301, 0.8966], ["Hf", 0.5087, 0.3294, 0.8348], ["O", 0.6236, 0.3838, 0.7932], ["O", 0.1774, 0.6443, 0.8409], ["O", 0.1073, 0.0764, 0.7916]]}, "definitions": "The barrier for holes is the channel's valence edge less the insulator's, and that for electrons is the insulator's conduction edge less the channel's. By our own rule, the glass's valence edge passes over one filled level for every 20 anions, which in oxides usually puts it 0.2 to 0.7 eV under the highest, and with nitrogen can put it further. Its conduction edge passes over up to as many empty levels that are spread over fewer than ten atoms.", "run_times": ["r²SCAN and HSE06 on the channel's crystal (8 atoms): 8 s on 16 vCPUs (Intel Xeon).", "melt, quench and vibrations of the glass with PET-MAD, 6 runs (108 atoms): 848 to 2,033 s each on 4 vCPUs (AMD EPYC, Intel Xeon).", "r²SCAN relaxation of the glass in the DFT code, 6 runs (108 atoms): 125 to 521 s each on 16 vCPUs (AMD EPYC, Intel Xeon).", "levels of the glass in the DFT code, once with HSE06 and twice with dielectric-dependent PBE0, 6 runs (108 atoms): 339 to 556 s each on 16 vCPUs (AMD EPYC).", "melt and quench of the insulator on the channel with PET-MAD, 10 runs (282 atoms): 661 to 1,639 s each on 16 vCPUs (AMD EPYC, Intel Xeon).", "r²SCAN relaxation of the stack in the DFT code, 10 runs (378 atoms): 172 to 456 s each on 16 vCPUs (AMD EPYC, Intel Xeon)."]}